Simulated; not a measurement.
{"formula": "P2Te2O9", "space_group": "Cc", "property": "point defect", "of": {"defect": "Te vacancy", "site": ["Te", "4a", 0.0252, 0.4697, 0.0574]}, "method": {"name": "HSE06 supercell at one k-point, with the atoms held where r²SCAN left them after a search in PBEsol, and corrected for its size", "program": "VASP 6.6.1, with our DFT code for the band gap and the permittivities, and pydefect 0.10.1 for the correction", "known_error": "This sort of defect wasn't checked systematically, but donors' levels deeper than 0.1 eV were 0.3 eV from measured ones on average, and anion vacancies' 0.5 eV."}, "notes": ["Only the nearest neighbours are listed, so longer bonds may be left out.", "The remaining notes are on the crystal's structure and ground state.", "The gap in r²SCAN is typically 20 to 30% too narrow, by our tests.", "With spin–orbit coupling a gap in r²SCAN is usually too narrow, so it needn't be nearer the real one than the gap without."], "caution": "Some of these results are doubtful; see the notes after them.", "values": {"host_band_gap_eV": 5.07, "stable_charges": [0, -1, -2, -4], "further_charges_may_be_stable": true, "transition_levels": [{"charges": "0/-1", "above_valence_band_eV": 1.55, "below_conduction_band_eV": 3.52}, {"charges": "-1/-2", "above_valence_band_eV": 1.62, "below_conduction_band_eV": 3.45}, {"charges": "-2/-4", "above_valence_band_eV": 2.6, "below_conduction_band_eV": 2.47}]}, "structure": {"cell": {"a": 5.373, "b": 13.675, "c": 9.606, "beta": 103.4}, "sites": [["P", "4a", 0, 0.0971, 0], ["P", "4a", 0.0588, 0.1832, 0.5913], ["Te", "4a", 0.0252, 0.4697, 0.0574], ["Te", "4a", 0.256, 0.2104, 0.2947], ["O", "4a", 0.0051, 0.2039, 0.9519], ["O", "4a", 0.0103, 0.1909, 0.4268], ["O", "4a", 0.0411, 0.2831, 0.6618], ["O", "4a", 0.0736, 0.0934, 0.1651], ["O", "4a", 0.1932, 0.0352, 0.9415], ["O", "4a", 0.2297, 0.4455, 0.4416], ["O", "4a", 0.3296, 0.1407, 0.6469], ["O", "4a", 0.3566, 0.3842, 0.1314], ["O", "4a", 0.4754, 0.1082, 0.3872]], "relaxed_in": "r²SCAN", "starting_structure": "a measured one from the Crystallography Open Database"}, "ground_state": {"method": "r²SCAN", "program": "our DFT code", "energy_above_hull_meV_per_atom": 0, "magnetic_order": "none"}, "notes_on_the_results": {"notes": ["Charges from +4 to −4 were calculated, in a supercell of 78 atoms whose images lie 10.6 Å apart. There, at one mean-value k-point, away from Γ, VASP relaxed 80 defect structures with PBEsol, and then, with r²SCAN, the best at each charge that the defect held. A relaxation stops, often at its first step in the second functional, once it is predicted to gain under 4 meV more in the first or 8 meV in the second, and that gain is counted. One that runs out of steps may have up to 50 meV left. The size correction (after Kumagai and Oba) uses a static permittivity of 12.9 to 19.0 by axis. Of two sites it is on the one that is lowest at a charge of −4, by 0.49 eV in PBEsol. Its other charges were started only there, and on another site its levels may differ.", "VASP then ran HSE06 on six of the defect's structures and on the perfect cell, with the atoms held. Those are the states that were stable in r²SCAN or might become so, and the hybrid hasn't tested any other charge. The valence-band top is the perfect cell's highest level, moved by r²SCAN's step from its k-point to the true top, and the gap of 5.1 eV is HSE06's by our DFT code. These values leave out spin–orbit coupling, which narrows the ground state's gap by 0.14 eV.", "As the Fermi level rises through the gap, the defect's charge goes from 0 to −1, then −2, then −4. (0/−1) lies 1.55 eV above the valence-band top and 3.52 eV below the conduction-band bottom. (−1/−2) lies 1.62 eV above the valence-band top and 3.45 eV below the conduction-band bottom. (−2/−4) lies 2.60 eV above the valence-band top and 2.47 eV below the conduction-band bottom. It takes more than one electron at once (negative U), and there the charge −3 lies 0.54 eV higher. No positive state was found to be stable in the gap.", "Counting from the valence-band top, the study from r²SCAN's energies, in the same gap, has (0/−1) at 1.40 eV; (−1/−2) at 1.53 eV; (−2/−4) at 2.50 eV.", "At a charge of −4, one O atom nearby moves 1.8 Å, and then has 2 Te at 1.89 to 1.99 Å. At a charge of −2, one O atom nearby moves 2.2 Å, into the empty site, and then has 1 O at 1.47 Å. At a charge of −1, with one unpaired electron and 65% of the atoms' spin on one O, one O atom nearby moves 1.8 Å, and then has 1 O at 1.34 Å. At a charge of 0, one O atom nearby moves 2.6 Å, into the empty site, and then has 2 O at 1.36 to 1.61 Å, while one other O atom moves 1.5 Å towards the site.", "At a charge of 0, HSE06 leaves a force of 1.2 eV/Å, net of any in the perfect cell, on an atom, so that state might gain up to some tenths of an eV by relaxing.", "At a charge of +4, +2 and −2 at least one starting structure didn't settle, or rearranged the whole cell, and is left out. At a charge of −2 or above, the vacancy's holes can bond the anions around it in many ways. So further starting structures brought those anions together, or moved one towards the empty site. The most promising new structures, if any, were also relaxed in r²SCAN, and count where it finds them clearly lower. A still lower one isn't ruled out. At a charge of +1, r²SCAN's own state would be stable. It is left out, since this method can't put a further hole's energy on the same footing as the trapped first one's, so the defect may well turn positive.", "The charge −1 is stable by only 0.04 eV, which is within this method's error, so it may not be stable at all. HSE06 often makes so wide a gap too narrow, by a few tenths of an eV or, in the widest, by over 2 eV, so levels may lie further from one edge or both than is given, and one just inside the true gap may be missed."]}, "run_times": {"this_property": ["Our DFT code, r²SCAN single point (26 atoms, 30 k-points): 17 s on 4 vCPUs (AMD EPYC).", "Our DFT code, HSE06 single point with band energies (26 atoms, 20 k-points, bands at 2 k-points): 90 s on 16 vCPUs (AMD EPYC).", "Our DFT code, r²SCAN single point with band energies (26 atoms, 75 k-points, bands at 4 k-points): 15 s on 16 vCPUs (AMD EPYC).", "Our DFT code, r²SCAN DFPT Γ-point phonons, permittivity and Born charges with their ground state (26 atoms, 30 k-points, further k-points of its own for the field's response): 74 s on 16 vCPUs (AMD EPYC).", "pydefect, finite-size charge corrections, 89 runs: 1 to 5 s each on 4 vCPUs, summing to 3.9 min.", "Its runs, timed or not, include those on the perfect crystal, and the semilocal search for the defect's structures."]}}